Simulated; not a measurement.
{"formula": "Hf3Cu4Si4", "space_group": "Immm", "property": "shifts of the vibrations at Γ with pressure", "method": {"name": "harmonic modes at Γ, from force constants by perturbation theory in r²SCAN, in cells with 2% less and more volume, with the shape and atoms relaxed", "program": "The DFT code, with our own scripts for the modes and their slopes", "known_error": "In our only test on a metal, Sb, the slope was nearly twice the measured one, while in 14 insulators without moments, half of 62 measured slopes, all under 10 cm⁻¹ per GPa, were met within 0.4."}, "notes": ["A Grüneisen parameter is −d ln ν/d ln V, and a slope is that times the frequency over the bulk modulus, both at zero pressure and 0 K.", "In our tests, two codes' Grüneisen parameters differed by up to 0.15 for lines above 170 cm⁻¹, and mostly by up to 0.4 for those from 90 to 150, and none under 90 was compared. For a line near 90 cm⁻¹ that pressure softens fast, they were −5.9 and −4.4.", "In our tests on 20 non-magnetic metals in r²SCAN, 1.5 times the k-points along each axis changed the highest line's Grüneisen parameter by 3% or less in 18, and by 10 and 14% in the other two.", "The k-points can move a metal's low modes far: in our tests a denser mesh raised one by half in one metal, and made a large imaginary one real in another.", "Wavevectors q are in the reciprocal axes of the conventional cell.", "The values leave out spin–orbit coupling."], "caution": "Some of these results are doubtful; see the notes after them.", "structure": {"cell": {"a": 3.896, "b": 6.33, "c": 12.944}, "sites": [["Hf", "2a", 0, 0, 0], ["Hf", "4j", 0.5, 0, 0.3758], ["Cu", "8l", 0, 0.3069, 0.3297], ["Si", "4h", 0, 0.1919, 0.5], ["Si", "4i", 0, 0, 0.2155]], "relaxed_in": "r²SCAN", "starting_structure": "a calculated one from the Materials Project"}, "values": {"highest_mode_slope_cm-1_per_GPa": 4.2, "highest_mode_gruneisen_parameter": 1.72, "least_gruneisen_parameter_of_modes_from_50_cm-1": 1.5, "modes": [{"frequency_cm-1": 52, "symmetry": "B3g", "allowed_in": "Raman", "gruneisen_parameter": 2.2, "slope_cm-1_per_GPa": 0.7, "kinetic_energy_and_motion": "Hf 62%, Cu 32%"}, {"frequency_cm-1": 100, "symmetry": "B2g", "allowed_in": "Raman", "gruneisen_parameter": 2.0, "slope_cm-1_per_GPa": 1.2, "kinetic_energy_and_motion": "Cu 76%"}, {"frequency_cm-1": 102, "symmetry": "B2u", "allowed_in": "infrared", "gruneisen_parameter": 1.5, "slope_cm-1_per_GPa": 0.9, "kinetic_energy_and_motion": "Cu 55%, Hf 31%"}, {"frequency_cm-1": 111, "symmetry": "B3g", "allowed_in": "Raman", "gruneisen_parameter": 1.8, "slope_cm-1_per_GPa": 1.2, "kinetic_energy_and_motion": "Cu 58%, Hf 32%"}, {"frequency_cm-1": 117, "symmetry": "B2u", "allowed_in": "infrared", "gruneisen_parameter": 2.4, "slope_cm-1_per_GPa": 1.7, "kinetic_energy_and_motion": "Hf 84%"}, {"frequency_cm-1": 118, "symmetry": "B3u", "allowed_in": "infrared", "gruneisen_parameter": 1.7, "slope_cm-1_per_GPa": 1.3, "kinetic_energy_and_motion": "Hf 69%, Cu 26%"}, {"frequency_cm-1": 119, "symmetry": "B1u", "allowed_in": "infrared", "gruneisen_parameter": 2.1, "slope_cm-1_per_GPa": 1.5, "kinetic_energy_and_motion": "Hf 96%"}, {"frequency_cm-1": 127, "symmetry": "Ag", "allowed_in": "Raman", "gruneisen_parameter": 2.0, "slope_cm-1_per_GPa": 1.5, "kinetic_energy_and_motion": "Hf 78%, Cu 20%"}, {"frequency_cm-1": 142, "symmetry": "B2g", "allowed_in": "Raman", "gruneisen_parameter": 2.0, "slope_cm-1_per_GPa": 1.7, "kinetic_energy_and_motion": "Hf 85%"}, {"frequency_cm-1": 150, "symmetry": "B3u", "allowed_in": "infrared", "gruneisen_parameter": 2.1, "slope_cm-1_per_GPa": 1.9, "kinetic_energy_and_motion": "Hf 61%, Cu 34%"}, {"frequency_cm-1": 156, "symmetry": "Au", "allowed_in": "neither Raman nor infrared", "gruneisen_parameter": 2.3, "slope_cm-1_per_GPa": 2.2, "kinetic_energy_and_motion": "Cu 100%"}, {"frequency_cm-1": 157, "symmetry": "B1u", "allowed_in": "infrared", "gruneisen_parameter": 2.1, "slope_cm-1_per_GPa": 2.0, "kinetic_energy_and_motion": "Cu 58%, Hf 38%"}, {"frequency_cm-1": 158, "symmetry": "B1g", "allowed_in": "Raman", "gruneisen_parameter": 2.3, "slope_cm-1_per_GPa": 2.2, "kinetic_energy_and_motion": "Cu 100%"}, {"frequency_cm-1": 166, "symmetry": "Ag", "allowed_in": "Raman", "gruneisen_parameter": 2.1, "slope_cm-1_per_GPa": 2.1, "kinetic_energy_and_motion": "Cu 77%, Hf 18%"}, {"frequency_cm-1": 166, "symmetry": "B3g", "allowed_in": "Raman", "gruneisen_parameter": 2.1, "slope_cm-1_per_GPa": 2.1, "kinetic_energy_and_motion": "Cu 91%"}, {"frequency_cm-1": 178, "symmetry": "B2u", "allowed_in": "infrared", "gruneisen_parameter": 2.17, "slope_cm-1_per_GPa": 2.4, "kinetic_energy_and_motion": "Cu 67%, Hf 19%"}, {"frequency_cm-1": 236, "symmetry": "Ag", "allowed_in": "Raman", "gruneisen_parameter": 1.89, "slope_cm-1_per_GPa": 2.7, "kinetic_energy_and_motion": "Cu 86%"}, {"frequency_cm-1": 243, "symmetry": "B1u", "allowed_in": "infrared", "gruneisen_parameter": 2.08, "slope_cm-1_per_GPa": 3.1, "kinetic_energy_and_motion": "Cu 93%"}, {"frequency_cm-1": 287, "symmetry": "B2u", "allowed_in": "infrared", "gruneisen_parameter": 1.77, "slope_cm-1_per_GPa": 3.1, "kinetic_energy_and_motion": "Si 88%; stretches Cu–Si"}, {"frequency_cm-1": 288, "symmetry": "B2u", "allowed_in": "infrared", "gruneisen_parameter": 1.94, "slope_cm-1_per_GPa": 3.4, "kinetic_energy_and_motion": "Si 71%, Cu 28%; stretches Cu–Si"}, {"frequency_cm-1": 303, "symmetry": "B1g", "allowed_in": "Raman", "gruneisen_parameter": 1.6, "slope_cm-1_per_GPa": 3.0, "kinetic_energy_and_motion": "Si 100%"}, {"frequency_cm-1": 310, "symmetry": "B1u", "allowed_in": "infrared", "gruneisen_parameter": 1.77, "slope_cm-1_per_GPa": 3.4, "kinetic_energy_and_motion": "Si 89%; stretches Cu–Si"}, {"frequency_cm-1": 323, "symmetry": "Ag", "allowed_in": "Raman", "gruneisen_parameter": 1.8, "slope_cm-1_per_GPa": 3.5, "kinetic_energy_and_motion": "Si 83%, Cu 15%; stretches Cu–Si"}, {"frequency_cm-1": 323, "symmetry": "B3u", "allowed_in": "infrared", "gruneisen_parameter": 1.65, "slope_cm-1_per_GPa": 3.3, "kinetic_energy_and_motion": "Si 89%"}, {"frequency_cm-1": 325, "symmetry": "B3g", "allowed_in": "Raman", "gruneisen_parameter": 1.72, "slope_cm-1_per_GPa": 3.4, "kinetic_energy_and_motion": "Si 90%; stretches Cu–Si"}, {"frequency_cm-1": 389, "symmetry": "B3u", "allowed_in": "infrared", "gruneisen_parameter": 1.75, "slope_cm-1_per_GPa": 4.2, "kinetic_energy_and_motion": "Si 88%; stretches Cu–Si"}, {"frequency_cm-1": 390, "symmetry": "B3g", "allowed_in": "Raman", "gruneisen_parameter": 1.58, "slope_cm-1_per_GPa": 3.8, "kinetic_energy_and_motion": "Si 90%; stretches Cu–Si"}, {"frequency_cm-1": 396, "symmetry": "Ag", "allowed_in": "Raman", "gruneisen_parameter": 1.76, "slope_cm-1_per_GPa": 4.3, "kinetic_energy_and_motion": "Si 98%; stretches Si–Si"}, {"frequency_cm-1": 399, "symmetry": "B1u", "allowed_in": "infrared", "gruneisen_parameter": 1.59, "slope_cm-1_per_GPa": 3.9, "kinetic_energy_and_motion": "Si 89%; stretches Cu–Si"}, {"frequency_cm-1": 402, "symmetry": "B2g", "allowed_in": "Raman", "gruneisen_parameter": 1.72, "slope_cm-1_per_GPa": 4.2, "kinetic_energy_and_motion": "Si 87%; stretches Cu–Si"}], "bulk_modulus_GPa": 163, "percent_change_of_axes_for_1_percent_of_volume": {"a": 0.3, "b": 0.38, "c": 0.32}}, "ground_state": {"method": "r²SCAN", "program": "dft", "energy_above_hull_meV_per_atom": 2, "magnetic_order": "none"}, "notes_on_the_results": {"notes": ["If it's really a metal, free electrons largely hide the infrared lines.", "Its harmonic spectrum, by frozen waves, has a mode of 31i cm⁻¹ at q = (1/2, 0, 1/2), so the crystal may distort at 0 K, and all of this is for the undistorted structure."]}, "run_times": {"this_property": ["r²SCAN relaxation in a fixed cell, 6 runs (11 atoms, 648 k-points): from 15 s (1 step) to 25 s (4 steps) on 16 vCPUs (AMD EPYC), summing to 2.1 min.", "r²SCAN DFPT Γ-point phonons with their ground state, 3 runs (11 atoms, 648 k-points): 58 to 65 min each on 16 vCPUs (AMD EPYC), summing to 3.1 h.", "Together these used 49 vCPU-hours."]}}